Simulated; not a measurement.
{"property": "binding energies and charge levels of a defect pair", "host": "diamond", "formula": "C", "space_group": "Fd-3m", "defect": "Be on a site of C next to a vacancy of C", "symbol": "Be_C–v_C", "method": "The defects' values and the gaps are calculated by DFT, and not measured. The main ones are the hybrid HSE06's, with r²SCAN's beside them where those were obtained. The program is the DFT code, a plane-wave PAW code, at 420 eV, with one mean-value k-point in each supercell. In every functional the cell is held at r²SCAN's lattice, and the host's sites and the distances between them are r²SCAN's. At each charge r²SCAN relaxed many starts in the small cell (sites, bonds made or broken, spins and random moves), and the best of those in the main cell. HSE06 then relaxed the best few at the charges that might be stable, with further starts where a carrier might settle on one atom. In the main cell the lowest states' energies add r²SCAN's change from that k-point to a 2×2×2 mesh. Charged cells have Kumagai and Oba's correction (Phys. Rev. B 89, 195205), by our own code, with the static permittivity. Band edges are the perfect crystal's in the same functional, a hybrid's from a coarse mesh plus r²SCAN's change to a fine one, and they aren't shifted to the measured gap. As a check of the size, r²SCAN's lowest structures were relaxed again in the large cell. There is no spin–orbit coupling, dispersion term or vibrational energy. Each run's spin is collinear and fixed. Open shells with no net spin were tried only on dangling bonds in a covalent crystal, or where some moments had turned over by themselves. Holes on separate anions were mostly tried only with parallel spins, so their net spin is undecided.", "known_error": "Against 60 measured levels of pairs, most of them in Si and none a deep one in an oxide, this method's HSE06 missed by 0.09 eV on average and by at most 0.42, so close levels or spins may be in the wrong order, and 14 of the 60 came out metastable or at or beyond a band's edge. Against 18 measured binding energies HSE06 missed by 0.21 eV on average and by at most 0.74, nearly always binding too strongly. Other functionals' values weren't checked against measurements. Levels in wide-gap oxides and nitrides are probably less sure, since they move with the share of exact exchange. The large cell moved about 95% of r²SCAN's levels and bindings by 0.09 eV or less, though it tends to move a layered host's further. Searching 61 defects again, with three times the random moves, found a lower state in HSE06 for 5 of them, by 0.2 to 0.5 eV, and at 7 of 183 stable charges.", "definitions": "The two parts are nearest neighbours of their kinds of site, and an interstitial lies beside its partner or on an atom beside it. A binding energy is the separate parts' energy less the pair's, so it's positive where they attract. At a fixed charge the parts share it in the cheapest way that their counted states allow, which may leave a hole (h⁺) or an electron (e⁻) to the crystal. At a given Fermi level each has its own stable charge, and electrons come and go at that level. A neutral defect is the lowest of its neutral state and its charged ones with their carriers given to the crystal, at the band's edge or self-trapped. Each charge has the lowest sites, shape and spin that were found for it, so a level may join states on unlike sites. Levels are thermodynamic. Stable charges, structures and unlabelled values are HSE06's. A level at or just beyond an edge is of a localised state, and may lie inside the real gap, above all where HSE06's is too narrow. Another functional's values are for the same charges, from its own valence band, and may lie outside its own gap. They're left out where no such state was obtained in it, or its lowest isn't counted. A state isn't counted if a carrier has over 30% of its weight spread on the far half of the atoms, so shallow, hydrogen-like levels are missing, and such a donor or acceptor shows as charged across the gap. Nor is one in which the host breaks down at an extreme charge, by joining its anions with more holes than the parts bring or by further atoms leaving their sites, though most that have a milder charge's shape do count, as do most pairs with v_O at +2. Such states weren't searched in full. A state's energy is its cell's less the perfect cell's, with its electrons exchanged at the valence band's top and no reservoir for its atoms. Its nearest atoms are in Å from its middle. An atom's moment is the spin in its share of the cell, which can be a neighbour's dangling bond's. A small v is a vacancy.", "notes_with_values_in_HSE06_unless_they_name_another_method": ["Some of these results are doubtful; see the notes after them."], "band_gap_eV": {"HSE06": 5.3, "r2SCAN": 4.36}, "binding_energies": {"at_fixed_charge": [{"reaction": "Be_C(0) + v_C(+1) → Be_C–v_C(+1)", "binding_eV": {"HSE06": 4.5, "r2SCAN": 4.34, "r2SCAN_in_the_large_cell": 4.35}}, {"reaction": "Be_C(0) + v_C(0) → Be_C–v_C(0)", "binding_eV": {"HSE06": 5.2, "r2SCAN": 5.0, "r2SCAN_in_the_large_cell": 5.0}}, {"reaction": "Be_C(-1) + v_C(0) → Be_C–v_C(-1)", "binding_eV": {"HSE06": 4.29, "r2SCAN": 4.12, "r2SCAN_in_the_large_cell": 4.12}}, {"reaction": "Be_C(-2) + v_C(0) → Be_C–v_C(-2)", "binding_eV": {"HSE06": 3.86, "r2SCAN": 3.62, "r2SCAN_in_the_large_cell": 3.62}}, {"reaction": "Be_C(-2) + v_C(-1) → Be_C–v_C(-3)", "binding_eV": {"HSE06": 1.19, "r2SCAN": 1.06, "r2SCAN_in_the_large_cell": 1.05}}], "by_fermi_level_in_HSE06": [{"fermi_level": "the valence band's top", "reaction": "Be_C(+1) + v_C(+2) + 2 e⁻ → Be_C–v_C(+1)", "binding_eV": {"HSE06": 4.12}}, {"fermi_level": "mid-gap", "reaction": "Be_C(-2) + v_C(-1) → Be_C–v_C(-1) + 2 e⁻", "binding_eV": {"HSE06": 3.46}}, {"fermi_level": "the conduction band's bottom", "reaction": "Be_C(-2) + v_C(-2) → Be_C–v_C(-3) + e⁻", "binding_eV": {"HSE06": 0.68}}], "between_neutral_defects_in_HSE06": {"binding_eV": {"HSE06": 5.2}, "with_their_carriers_in_the_crystal": []}}, "stable_charges_in_HSE06": [1, 0, -1, -2, -3], "charge_transition_levels": [{"transition": "(+1/0)", "above_valence_band_eV": {"HSE06": 0.05, "r2SCAN": -0.27, "r2SCAN_in_the_large_cell": -0.25}, "below_conduction_band_in_HSE06_eV": 5.25}, {"transition": "(0/-1)", "above_valence_band_eV": {"HSE06": 1.98, "r2SCAN": 1.6, "r2SCAN_in_the_large_cell": 1.61}, "below_conduction_band_in_HSE06_eV": 3.32}, {"transition": "(-1/-2)", "above_valence_band_eV": {"HSE06": 2.67, "r2SCAN": 2.32, "r2SCAN_in_the_large_cell": 2.34}, "below_conduction_band_in_HSE06_eV": 2.64}, {"transition": "(-2/-3)", "above_valence_band_eV": {"HSE06": 4.91, "r2SCAN": 4.35, "r2SCAN_in_the_large_cell": 4.36}, "below_conduction_band_in_HSE06_eV": 0.4}], "parts_alone": {"Be_C": {"stable_charges_in_HSE06": [1, 0, -1, -2], "charge_transition_levels": [{"transition": "(+1/0)", "above_valence_band_eV": {"HSE06": 0.09, "r2SCAN": -0.14, "r2SCAN_in_the_large_cell": -0.05}, "below_conduction_band_in_HSE06_eV": 5.21}, {"transition": "(0/-1)", "above_valence_band_eV": {"HSE06": 1.07, "r2SCAN": 0.73, "r2SCAN_in_the_large_cell": 0.73}, "below_conduction_band_in_HSE06_eV": 4.23}, {"transition": "(-1/-2)", "above_valence_band_eV": {"HSE06": 2.24, "r2SCAN": 1.82, "r2SCAN_in_the_large_cell": 1.84}, "below_conduction_band_in_HSE06_eV": 3.07}]}, "v_C": {"stable_charges_in_HSE06": [2, 1, 0, -1, -2], "charge_transition_levels": [{"transition": "(+2/+1)", "above_valence_band_eV": {"HSE06": 0.28, "r2SCAN": -0.13, "r2SCAN_in_the_large_cell": -0.12}, "below_conduction_band_in_HSE06_eV": 5.02}, {"transition": "(+1/0)", "above_valence_band_eV": {"HSE06": 0.75, "r2SCAN": 0.38, "r2SCAN_in_the_large_cell": 0.4}, "below_conduction_band_in_HSE06_eV": 4.55}, {"transition": "(0/-1)", "above_valence_band_eV": {"HSE06": 2.24, "r2SCAN": 1.79, "r2SCAN_in_the_large_cell": 1.8}, "below_conduction_band_in_HSE06_eV": 3.06}, {"transition": "(-1/-2)", "above_valence_band_eV": {"HSE06": 4.79, "r2SCAN": 4.21, "r2SCAN_in_the_large_cell": 4.19}, "below_conduction_band_in_HSE06_eV": 0.52}]}}, "states": [{"method": "HSE06, with r²SCAN's change to the finer mesh in its energy", "charge": 2, "stable_for_fermi_levels_eV": null, "net_spin_μB": 2, "structure": "One Be lies 0.58 Å from a 4-fold site of C, with 6 C at 1.91 to 2.18 Å. Its largest moments, in μB, are 0.28 on Be, 0.28 on C, 0.25 on C and 0.25 on C.", "energy_eV": {"HSE06": 417.008}, "of_which_Kumagai_Oba_correction_eV": 0.83}, {"method": "HSE06, with r²SCAN's change to the finer mesh in its energy", "charge": 1, "stable_for_fermi_levels_eV": [0.0, 0.05], "net_spin_μB": 1, "structure": "One Be lies about midway between a 4-fold site of C and a 4-fold site of C, both empty, with 6 C at 1.91 to 2.10 Å. Its largest moments, in μB, are 0.25 on C, 0.20 on C, -0.15 on C, 0.14 on Be, 0.13 on C and 0.12 on C.", "energy_eV": {"HSE06": 416.378}, "of_which_Kumagai_Oba_correction_eV": 0.141, "nearest_atoms": ["Be 0.00 0.00 0.00", "C 1.28 -0.57 -1.29", "C 1.30 1.34 0.57", "C -0.58 1.35 -1.32", "C -1.40 0.47 1.41", "C -1.42 -1.45 -0.46", "C 0.47 -1.46 1.44"]}, {"method": "HSE06, with r²SCAN's change to the finer mesh in its energy", "charge": 0, "stable_for_fermi_levels_eV": [0.05, 1.98], "net_spin_μB": 0, "structure": "One Be lies about midway between a 4-fold site of C and a 4-fold site of C, both empty, with 6 C at 1.98 to 1.99 Å. Its largest moments, in μB, are 0.26 on C, -0.26 on C, -0.24 on C, 0.23 on C, 0.23 on C and -0.23 on C.", "energy_eV": {"HSE06": 416.429}, "of_which_Kumagai_Oba_correction_eV": 0, "nearest_atoms": ["Be 0.00 0.00 0.00", "C -0.53 1.34 -1.35", "C 1.35 1.35 0.53", "C 1.35 -0.53 -1.35", "C -1.36 0.52 1.36", "C 0.52 -1.36 1.36", "C -1.36 -1.36 -0.52"]}, {"method": "HSE06, with r²SCAN's change to the finer mesh in its energy", "charge": -1, "stable_for_fermi_levels_eV": [1.98, 2.67], "net_spin_μB": 1, "structure": "One Be lies 0.44 Å from a 4-fold site of C, with 5 C at 1.73 to 2.19 Å. A 4-fold site of C is empty, 1.11 Å from the Be. Its largest moments, in μB, are 0.55 on C, 0.18 on C and 0.17 on C.", "energy_eV": {"HSE06": 418.41}, "of_which_Kumagai_Oba_correction_eV": 0.429, "nearest_atoms": ["Be 0.33 0.29 -0.33", "C 0.63 -1.21 1.22", "C -1.22 -1.21 -0.63", "C -1.28 0.69 1.28", "C 1.46 -0.38 -1.46", "C 1.45 1.51 0.41", "C -0.41 1.50 -1.45"]}, {"method": "HSE06, with r²SCAN's change to the finer mesh in its energy", "charge": -2, "stable_for_fermi_levels_eV": [2.67, 4.91], "net_spin_μB": 2, "structure": "One Be lies 0.31 Å from a 4-fold site of C, with 3 C at 1.72 Å. A 4-fold site of C is empty, 1.24 Å from the Be. Its largest moments, in μB, are 0.49 on C, 0.48 on C and 0.48 on C.", "energy_eV": {"HSE06": 421.077}, "of_which_Kumagai_Oba_correction_eV": 1.442, "nearest_atoms": ["Be 0.36 0.36 -0.36", "C -1.28 -1.28 -0.61", "C 0.61 -1.28 1.28", "C -1.28 0.61 1.28", "C -0.44 1.44 -1.44", "C 1.44 1.44 0.44", "C 1.44 -0.44 -1.44"]}, {"method": "HSE06, with r²SCAN's change to the finer mesh in its energy", "charge": -3, "stable_for_fermi_levels_eV": [4.91, 5.3], "net_spin_μB": 1, "structure": "One Be lies 0.47 Å from a 4-fold site of C, with 6 C at 1.78 to 2.21 Å. A 4-fold site of C is empty, 1.07 Å from the Be. Its largest moments, in μB, are 0.35 on C and 0.34 on C.", "energy_eV": {"HSE06": 425.984}, "of_which_Kumagai_Oba_correction_eV": 3.054, "nearest_atoms": ["Be 0.30 0.32 -0.30", "C -1.20 0.66 1.20", "C -1.19 -1.25 -0.67", "C 0.67 -1.25 1.20", "C -0.39 1.47 -1.48", "C 1.48 1.47 0.39", "C 1.48 -0.40 -1.48"]}, {"method": "HSE06, with r²SCAN's change to the finer mesh in its energy", "charge": -4, "stable_for_fermi_levels_eV": null, "net_spin_μB": 0, "structure": "One Be lies about midway between a 4-fold site of C and a 4-fold site of C, both empty, with 6 C at 1.97 to 1.98 Å.", "energy_eV": {"HSE06": 431.574}, "of_which_Kumagai_Oba_correction_eV": 5.265}], "search": {"charges_tried": [-4, -3, -2, -1, 0, 1, 2], "r2SCAN_relaxations_in_the_small_cell": 250, "r2SCAN_relaxations_in_the_main_cell": 48, "HSE06_relaxations": 17}, "host_crystal": {"lattice": "relaxed in r²SCAN", "primitive_cell_Å": ["0.0000 1.7800 -1.7800", "-1.7800 -1.7800 0.0000", "0.0000 1.7800 1.7800"], "atoms_Å": ["C -1.3350 0.4450 -1.3350", "C -0.4450 1.3350 1.3350"], "static_permittivity_in_r2SCAN_xx_yy_zz": [5.8, 5.8, 5.8], "supercells": {"small": {"atoms": 96, "nearest_image_Å": 8.7}, "main": {"atoms": 216, "nearest_image_Å": 10.7, "matrix": [[-3, 0, 3], [-3, 0, -3], [-3, -6, -3]], "k_point": [0.23, -0.23, -0.25]}, "large": {"atoms": 512, "nearest_image_Å": 14.2}}}, "notes_on_the_results": {"notes_with_values_in_HSE06_unless_they_name_another_method": ["Be_C–v_C(-3) has a charge correction of 3.1 eV, so its energy is less sure.", "Be_C(0) has another spin within 0.1 eV, so its spin is undecided.", "v_C(0) has another spin within 0.1 eV, so its spin is undecided."]}, "run_times": ["search of many r²SCAN relaxations, four at a time, in the small cell, 12 runs (95 to 96 atoms): 299 to 706 s each on 16 vCPUs (AMD EPYC).", "r²SCAN relaxation, in the main cell, 52 runs: 29 to 236 s each on 8 vCPUs (AMD EPYC, Intel Xeon).", "HSE06 band edges, in the primitive cell (2 atoms): 8 s on 32 vCPUs (AMD EPYC).", "r²SCAN band edges, in the primitive cell, 2 runs (2 atoms): 6 to 27 s each on 32 vCPUs (AMD EPYC).", "HSE06 relaxation, in the main cell, 18 runs: 4 to 24 s each on one H100.", "r²SCAN single point, in the main cell on 2×2×2 k-points, 21 runs: 36 to 159 s each on 16 vCPUs (AMD EPYC, Intel Xeon).", "r²SCAN single point, in the main cell, 8 runs: 22 to 77 s each on 8 vCPUs (AMD EPYC, Intel Xeon).", "r²SCAN relaxation, in the large cell: 44 s on 32 vCPUs (AMD EPYC).", "r²SCAN relaxation, in the large cell, 5 runs: 6 to 10 s each on one H100."]}